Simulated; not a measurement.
{"formula": "Ba2ZnSbN", "space_group": "P2_1/m", "property": "electric field gradients and quadrupole couplings", "method": {"name": "r²SCAN+rVV10", "program": "dft", "known_error": "In our tests on 74 crystals, 83 quadrupole couplings of various elements lay typically 10% from the measured ones, and within 25% four times in five, though small ones can be far off."}, "notes": ["The gradients are for atoms at rest. Vzz is the tensor's principal value of largest size. A coupling is the size of eQVzz/h, for the isotope's tabulated quadrupole moment Q (Stone, IAEA, INDC(NDS)-0833, 2021). A site's number counts its element's sites in the structure's order.", "Spin–orbit coupling is left out, which can move the gradients at and beside Sb. In our tests it moved some heavy elements' by next to nothing, and Bi's in Bi₂Se₃ by over half.", "The remaining notes are on the crystal's structure and ground state.", "Without spin–orbit coupling, a narrow gap in r²SCAN+rVV10 of a compound of Sb, Te, Hg or Tl can be too wide as well as too narrow."], "caution": "Some of these results are doubtful; see the notes after them.", "structure": {"cell": {"a": 7.335, "b": 4.35, "c": 9.362, "beta": 108.84}, "sites": [["Ba", "2e", 0.1893, 0.25, 0.3709], ["Ba", "2e", 0.201, 0.25, 0.9654], ["Zn", "2e", 0.5541, 0.25, 0.7582], ["Sb", "2e", 0.6644, 0.25, 0.3005], ["N", "2e", 0.8281, 0.25, 0.831]], "relaxed_in": "r²SCAN+rVV10", "starting_structure": "a calculated one from the Alexandria database"}, "values": {"sites": {"Ba1": {"Vzz_1e21_V_per_m2": 8.35, "asymmetry": 0.72, "isotope": "137Ba", "quadrupole_coupling_size_MHz": 47.7, "highest_NQR_line_MHz": 25.8}, "Ba2": {"Vzz_1e21_V_per_m2": -3.48, "asymmetry": 0.51, "isotope": "137Ba", "quadrupole_coupling_size_MHz": 19.9, "highest_NQR_line_MHz": 10.4}, "Zn": {"Vzz_1e21_V_per_m2": 13.4, "asymmetry": 0.78, "isotope": "67Zn", "quadrupole_coupling_size_MHz": 39.5, "highest_NQR_line_MHz": 10.8}, "Sb": {"Vzz_1e21_V_per_m2": 8.4, "asymmetry": 0.88, "Vzz_axis": "along b", "isotope": "121Sb", "quadrupole_coupling_size_MHz": 110, "highest_NQR_line_MHz": 29.7}, "N": {"Vzz_1e21_V_per_m2": -2.02, "asymmetry": 0.94, "isotope": "14N", "quadrupole_coupling_size_MHz": 0.999, "highest_NQR_line_MHz": 0.983}}}, "ground_state": {"method": "r²SCAN+rVV10", "program": "dft", "energy_above_hull_meV_per_atom": 0, "magnetic_order": "none"}, "notes_on_the_results": {"notes": ["By Löwdin's projections, Sb's p orbital along the axis of Vzz holds 1.37 electrons, and the two across it 1.41 each on average. These counts move charge from anions to cations, so they compare only between sites with like neighbours, and to about 0.03 electron. In our tests an imbalance of under 0.2 electron followed the gradient poorly.", "Where the asymmetry is near 1, Vzz's sign and axis say little."]}, "run_times": {"this_property": ["r²SCAN+rVV10 single point with electric field gradients (10 atoms, 140 k-points): 8 s on 16 vCPUs (AMD EPYC).", "r²SCAN+rVV10 single point (10 atoms, 140 k-points): 11 s on 16 vCPUs (AMD EPYC).", "Together these used 5.1 vCPU-minutes."]}}